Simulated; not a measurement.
{"formula": "Rb2Zn(SO4)2·6H2O", "space_group": "P2_1/c", "property": "electric field gradients and quadrupole couplings", "method": {"name": "r²SCAN", "program": "dft", "known_error": "In our tests on 74 crystals, 83 quadrupole couplings of various elements lay typically 10% from the measured ones, and within 25% four times in five, though small ones can be far off."}, "notes": ["The gradients are for atoms at rest. Vzz is the tensor's principal value of largest size. A coupling is the size of eQVzz/h, for the isotope's tabulated quadrupole moment Q (Stone, IAEA, INDC(NDS)-0833, 2021). A site's number counts its element's sites in the structure's order.", "Our tests had no ²H. Where water or a CH₃, NH₃ or NH₄ group turns, a measured coupling is an average, and can be far smaller.", "The remaining notes are on the crystal's structure and ground state.", "The gap in r²SCAN is typically 20 to 30% too narrow, by our tests."], "caution": "Some of these results are doubtful; see the notes after them.", "structure": {"cell": {"a": 6.25, "b": 12.374, "c": 9.124, "beta": 105.74}, "sites": [["Rb", "4e", 0.3481, 0.151, 0.6313], ["Zn", "2a", 0, 0, 0], ["H", "4e", 0.0101, 0.6871, 0.6492], ["H", "4e", 0.0741, 0.5977, 0.7752], ["H", "4e", 0.0887, 0.1269, 0.245], ["H", "4e", 0.3187, 0.0939, 0.2143], ["H", "4e", 0.3211, 0.6428, 0.5266], ["H", "4e", 0.338, 0.559, 0.4028], ["S", "4e", 0.2705, 0.6377, 0.0968], ["O", "4e", 0.0236, 0.1126, 0.8273], ["O", "4e", 0.0571, 0.6752, 0.1221], ["O", "4e", 0.1637, 0.1144, 0.1652], ["O", "4e", 0.2286, 0.5719, 0.9568], ["O", "4e", 0.2987, 0.5658, 0.4994], ["O", "4e", 0.3932, 0.5703, 0.2278], ["O", "4e", 0.4105, 0.7325, 0.0855]], "relaxed_in": "r²SCAN", "starting_structure": "a measured one from the Crystallography Open Database"}, "values": {"sites": {"Rb": {"Vzz_1e21_V_per_m2": 1.4, "asymmetry": 0.78, "isotope": "87Rb", "quadrupole_coupling_size_MHz": 4.5, "highest_NQR_line_MHz": 2.47}, "Zn": {"Vzz_1e21_V_per_m2": -3.37, "asymmetry": 0.45, "Vzz_axis": "towards a neighbouring O", "isotope": "67Zn", "quadrupole_coupling_size_MHz": 9.95, "highest_NQR_line_MHz": 2.88}, "H1": {"Vzz_1e21_V_per_m2": 3.32, "asymmetry": 0.1, "isotope": "2H", "quadrupole_coupling_size_MHz": 0.229, "highest_NQR_line_MHz": 0.178}, "H2": {"Vzz_1e21_V_per_m2": 3.17, "asymmetry": 0.11, "isotope": "2H", "quadrupole_coupling_size_MHz": 0.219, "highest_NQR_line_MHz": 0.171}, "H3": {"Vzz_1e21_V_per_m2": 3.46, "asymmetry": 0.11, "isotope": "2H", "quadrupole_coupling_size_MHz": 0.239, "highest_NQR_line_MHz": 0.186}, "H4": {"Vzz_1e21_V_per_m2": 3.27, "asymmetry": 0.11, "isotope": "2H", "quadrupole_coupling_size_MHz": 0.226, "highest_NQR_line_MHz": 0.176}, "H5": {"Vzz_1e21_V_per_m2": 3.19, "asymmetry": 0.13, "isotope": "2H", "quadrupole_coupling_size_MHz": 0.221, "highest_NQR_line_MHz": 0.173}, "H6": {"Vzz_1e21_V_per_m2": 3.35, "asymmetry": 0.12, "isotope": "2H", "quadrupole_coupling_size_MHz": 0.231, "highest_NQR_line_MHz": 0.181}, "S": {"Vzz_1e21_V_per_m2": -0.66, "asymmetry": 0.63, "isotope": "33S", "quadrupole_coupling_size_MHz": 1.11, "highest_NQR_line_MHz": 0.589}, "O1": {"Vzz_1e21_V_per_m2": -12.4, "asymmetry": 0.78, "isotope": "17O", "quadrupole_coupling_size_MHz": 7.7, "highest_NQR_line_MHz": 2.11}, "O2": {"Vzz_1e21_V_per_m2": 13.7, "asymmetry": 0.1, "isotope": "17O", "quadrupole_coupling_size_MHz": 8.46, "highest_NQR_line_MHz": 2.53}, "O3": {"Vzz_1e21_V_per_m2": -12.5, "asymmetry": 0.82, "isotope": "17O", "quadrupole_coupling_size_MHz": 7.76, "highest_NQR_line_MHz": 2.11}, "O4": {"Vzz_1e21_V_per_m2": 13.5, "asymmetry": 0.07, "isotope": "17O", "quadrupole_coupling_size_MHz": 8.33, "highest_NQR_line_MHz": 2.5}, "O5": {"Vzz_1e21_V_per_m2": -12.8, "asymmetry": 0.67, "isotope": "17O", "quadrupole_coupling_size_MHz": 7.93, "highest_NQR_line_MHz": 2.21}, "O6": {"Vzz_1e21_V_per_m2": 13.5, "asymmetry": 0.13, "isotope": "17O", "quadrupole_coupling_size_MHz": 8.36, "highest_NQR_line_MHz": 2.5}, "O7": {"Vzz_1e21_V_per_m2": 13.4, "asymmetry": 0.09, "isotope": "17O", "quadrupole_coupling_size_MHz": 8.28, "highest_NQR_line_MHz": 2.48}}}, "ground_state": {"method": "r²SCAN", "program": "dft", "energy_above_hull_meV_per_atom": 0, "magnetic_order": "none"}, "notes_on_the_results": {"notes": ["Where the asymmetry is near 1, Vzz's sign and axis say little."]}, "run_times": {"this_property": ["r²SCAN single point with electric field gradients (62 atoms, 63 k-points): 21 s on 16 vCPUs (AMD EPYC)."]}}